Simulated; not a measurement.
{"title": "A matched pair for the selective deposition of Ru: Ru(C₆H₆)(chd), with aniline as the inhibitor, on TiN(100) and on Si₃N₄", "precursor": "Ru(C₆H₆)(chd) [(benzene)(1,3-cyclohexadiene)ruthenium]", "inhibitor": "aniline", "co-reactant": "H₂ [hydrogen]", "series": ["Selective deposition: each precursor, after aniline, on two surfaces. The first is bare TiN(100), and the second is amorphous Si₃N₄ with 4.3 NH₂ and 4.3 NH per nm²", "Selective deposition: Ru(C₆H₆)(chd) [(benzene)(1,3-cyclohexadiene)ruthenium], after each inhibitor, on two surfaces. The first is bare TiN(100), and the second is amorphous Si₃N₄ with 4.3 NH₂ and 4.3 NH per nm²"], "method": "Plane-wave PAW DFT, on periodic slabs. Learned potentials quenched any glass and proposed the poses and paths, and r²SCAN+rVV10 refined the lowest, so it gives the structures, bond lengths and charges. The other functionals' energies are single points on those structures, with hybrids only where the slab has a gap. A lower pose or path may exist, and only a few sorts of first reaction were searched. On a layer those were up to three sorts at what is left of the surface, and one attack on the inhibitor.", "known_errors": "Such calculations failed our test of whether they predict a measured selectivity. A kinetic rule, which we fixed beforehand, turned their energies into a call of growth on one surface, on the other, or with no selectivity. It was right for 22 of 50 published cases (44%), where always saying “no selectivity” is right for 25. Of the 25 selective cases it got 6 and had 3 backwards, and it called 9 of the other 25 selective. Where all the functionals agreed it was right for 19 of 38. On 24 further cases it got 11, as does that same guess. This tests the slabs, the energies and that rule together, and says nothing of any one energy's accuracy. The simpler comparisons of rates that are given here weren't tested themselves, and neither they nor the methods' agreement should be read as a forecast of whether or where a film grows. Each surface is one small, ideal patch, which is taken to stay as it is. A rate is that of the most reactive site that was found, however scarce, so a face with few such sites can seem as reactive as one with many. Steps, grain boundaries, dirt, later reactions, the precursor's decomposition in the gas and the growth of nuclei are left out, so a ratio of first steps' rates isn't a film's selectivity. This method's transition states missed our check against measurements: r²SCAN+rVV10 put 18 of 19, mostly of small molecules on silicon and metals, lower against the gas than experiments do, and was off by 0.38 eV on average (76% of their mean size, or 3.7 decades in a rate at 250 °C), and rev-vdW-DF2 by 0.30 eV (59%). A second check judged r²SCAN+rVV10's mean errors by pass marks that we fixed beforehand. Its measurements are mostly of small molecules, and its desorptions mostly of weakly bound ones, near 200 K. The 55 free-energy barriers to desorption from metals were 22% off, mostly too high, which passes, but is no better than guessing one value for all (rev-vdW-DF2 was 30% off, mostly too low, and misses). Without Au and Ag r²SCAN+rVV10's error is 32%, which would miss. The 31 on bare oxides and graphite were 18% off, which passes (rev-vdW-DF2 was 29% off, and misses). The 20 prefactors of desorption were 1.5 decades off, mostly too high, which only just passes, but is no better than guessing one value for all. The 16 free-energy barriers to a first reaction on metals were 26% off, mostly too low, which misses (rev-vdW-DF2 was 26% off, mostly too low, and misses). The 14 free-energy barriers to a layer's decomposition on metals were 51% off, mostly too high, which misses, and is no better than guessing one value for all (rev-vdW-DF2 was 50% off, and misses). The worst was four times too high, in a perfect layer that left its fragments no free site, and 3 more layers gave no value. The 10 chances that a precursor reacts at a collision were 4.2 decades off, too high in 8, which misses, and is no better than guessing one value for all (rev-vdW-DF2 was 4.0 decades off, too high in 8, and misses). About half of those references are our estimates from the dose that saturates a face, whereas the calculation is for its best site. The 12 chances that H₂ or CH₄ reacts at a collision with a metal were 1.6 decades off, too high in 12, which passes (rev-vdW-DF2 was 1.0 decades off, too high in 10, and passes). The 43 full layers' densities were 27% off, which misses. On metals the outcome was right for 42 of 43 molecules that react on heating, and 18 of 27 that leave whole, which misses. Another 5 of its slowest cases hadn't ended. No rate was checked for a precursor of Mo, Ru or Hf, on a native oxide, or for any precursor on a layer. The Si₃N₄ slab isn't in its lowest form. The values here count from the slab as it was prepared, unless they say otherwise.", "definitions": "Energies are electronic ones, in eV, with no zero-point term. A binding energy, a top and a reaction energy count from the surface and the molecule apart, and are negative where they lie lower. A reaction's top is its highest saddle, or what stands in for one, and its products may lie higher still. Its barrier is that top above the whole molecule's bound state, as it's given. No barrier was searched between that state and the gas or a path's start, so the desorption barrier is taken as the binding's size. A reaction's values are those of the site where its path was followed, and its product may lie lower at another. A table of the fastest reaction's rates takes each method's own fastest at each temperature. Where an earlier saddle is given, though, it does lie between the gas and the bound state, and the top is the highest after it. But on a layer each reaction's way in from the gas was followed too, and gives the top where it's the harder step. A layer's loss counts from the intact layer, with any co-reactant apart. It's that of one of the better-held molecules, so a weaker one may go sooner, and the last ones later. A method that has no value for it is given r²SCAN+rVV10's in the fates. Those and the uptakes are a freshly dosed layer's, before any co-reactant. A star marks what is bound to the surface, and ·H a molecule or ligand that has taken up a hydrogen.", "rates": {"about": "Rates are by transition-state theory, from each named method's energies on r²SCAN+rVV10's structures, with a value for each temperature. The spread is the range of the methods' logarithms. rev-vdW-DF2 and optB88-vdW are close kin, so their agreement shows little. Gases are ideal, with their translation, rigid rotation, symmetry number and spin. Calculated vibrations are r²SCAN+rVV10's harmonic ones, of the whole molecule and of the surface's light atoms that it engages. A small imaginary one counts as real, and any under 50 cm⁻¹ is raised to that. Estimated vibrations come from a rule of ours, which turns a gas's rigid motions into soft vibrations and is fitted to calculated ones, so their prefactors are only typical ones. On 919 calculated states, most of them outside that fit, it misses the free energy's thermal part by 12% on average (about 13-fold in a rate at 280 °C), and by far more with bulky ligands, so it's shifted to match a like calculated state where there is one. For a bulky precursor that is bonded or reacting on an insulator's layer, that shift instead comes from fits of ours to how tightly its structure is held, made on about 4,000 calculated states. With each face left out in turn, they miss those states' thermal part by 5% on average (about threefold in a rate at 250 °C). They're less sure in the most crowded states, and at a top that is no saddle. On a conductor's layer the same fits are used, and are less sure, since they were made on insulators. They're corrected there by half of their mean miss on the clean face, for that precursor or else for others. Every site is taken to cover 0.2 nm², to match the calculated one, to ignore its neighbours and to trap each molecule that strikes it while it's empty. Desorption follows from that by detailed balance. Where an earlier saddle lies between the gas and the bound molecule, desorption has to cross that too. “At once” marks a constant over kT/h, about 10¹³ s⁻¹, where this theory fails and no spread is given. A reaction's rate is how fast an unreacted site is converted for good, if that were its only reaction. A product can fall back until its by-product leaves, or until a further step uses it up, which is assumed to take a second. Only the time that a site spends unreacted is counted, so a rate can exceed that step's. A layer's group that leaves as a molecule counts as lost only once it's in the gas. An H atom that splits off an arriving molecule on a metal is assumed not to return. The rate includes the wait for a molecule, so it can't exceed the collisions, and methods that all reach that limit may still differ on the barrier. Tunnelling, other conformers and a weakly bound molecule's free gliding are left out, so the spread isn't the whole error. These are single steps on an ideal face, and not rates of growth.", "celsius": [150, 250, 350], "pressures_Pa": {"precursor": 10, "inhibitor": 100, "co-reactant": 100}}, "surfaces": {"TiN(100)": {"is": "bare TiN(100)", "work_function_eV": {"r²SCAN+rVV10": 2.79}}, "Si₃N₄": {"is": "amorphous Si₃N₄ with 4.3 NH₂ and 4.3 NH per nm²", "note": "This is one patch of 1.2 nm² of one glass, whose sites differ from each other and from other patches'. Its top has tetrahedra that share an edge, which may be unusually reactive.", "slab's_band_edges_from_the_vacuum_eV": {"r²SCAN+rVV10": {"highest_filled": -4.53, "lowest_empty": -0.76}, "HSE06-D3(BJ)": {"highest_filled": -5.15, "lowest_empty": -0.75}}}}, "precursor_on_the_clean_surfaces": {"TiN(100)": {"cell": "1.16 nm², 104 atoms before the gas, 3×3 k-points and 510 eV", "doubts": ["Some of these results are doubtful; see the notes after them."], "whole_molecule": {"held_by": "1 bond between its Ru and the face's N, 1 bond between its H and the face's Ti and 2 bonds between its C and the face's Ti", "shortest_distances_Å": {"its Ru to the face's N": 2.07, "its H to the face's Ti": 1.95, "its C to the face's Ti": 2.53}, "its_most_stretched_bond": "Ru–C, by 78%", "bader_charge_of_the_bound_molecule_e": -0.66, "binding_energy_eV": {"rev-vdW-DF2": -0.9, "optB88-vdW": -1.15}, "vibrations": "calculated"}, "fastest_reaction_by_r²SCAN+rVV10_at_250_C": {"equation": "Ru(C₆H₆)(chd) → Ru(chd)* + C₆H₆*, and then C₆H₆ leaves to the gas", "doubts": ["Some of these results are doubtful; see the notes after them."], "sort": "scission of its Ru–C₆H₆ bond", "lengths_at_its_top_Å": {"Ru–C, parting": 2.79}, "reaction_energy_with_the_by_product_in_the_gas_eV": {"r²SCAN+rVV10": -0.97, "rev-vdW-DF2": -0.82, "optB88-vdW": -1.03, "spread": "0.21 eV (22%)"}, "desorption_barrier_of_the_by_product_eV": {"r²SCAN+rVV10": 0.9, "rev-vdW-DF2": 0.73, "optB88-vdW": 0.89, "spread": "0.17 eV (19%)"}, "vibrations": "calculated", "log10_prefactor_per_second_at_250_C": 13.7, "notes_on_the_results": {"doubts": ["Its path starts from a form in which a ring has slipped on its metal. The one way there that DFT traced has a saddle above the rest of its path, at about +0.16 eV in r²SCAN+rVV10. The bound molecule lies behind that too, so it counts in the rate from the gas, but not in the barrier from there. Another way might be lower.", "Its by-product was taken away and the rest relaxed. A short scan of any bond that held it met nothing harder than the reaction itself, but no saddle was searched for, so the rate is an upper limit."]}}, "notes_on_the_results": {"doubts": ["The bound molecule has a bond far longer than in the gas (Ru–C, by 78%), so it's only loosely called whole. Its binding, and the barriers that count from it, are those of a molecule that has already opened or partly come apart."]}}, "Si₃N₄": {"cell": "1.16 nm², 105 atoms before the gas, 1×1 k-points and 510 eV", "whole_molecule": {"held_by": "no bond or hydrogen bond, going by distances", "shortest_distances_Å": {"its Ru to the face's H": 2.95}, "bader_charge_of_the_bound_molecule_e": -0.02, "binding_energy_eV": {"r²SCAN+rVV10": -0.91, "rev-vdW-DF2": -0.79, "optB88-vdW": -1.04, "HSE06-D3(BJ)": -1.03, "ωB97M-V": -1.05, "spread": "0.26 eV (29%)"}, "vibrations": "calculated", "desorption": {"log10_prefactor_per_second_at_250_C": 18.0, "log10_rate_constant_per_second": {"r²SCAN+rVV10": [8.4, 10.3, 11.5], "rev-vdW-DF2": [9.8, 11.4, 12.5], "optB88-vdW": [6.9, 9.0, 10.5], "HSE06-D3(BJ)": [7.0, 9.2, 10.6], "ωB97M-V": [6.7, 8.9, 10.3], "spread": [2.5, 2.2]}}}, "fastest_reaction_by_r²SCAN+rVV10_at_250_C": {"equation": "N–H* + Ru(C₆H₆)(chd) → N–Ru(C₆H₆)(chd·H)*", "doubts": ["Some of these results are doubtful; see the notes after them."], "sort": "addition of the face's N–H to its chd ligand and its Ru", "lengths_at_its_top_Å": {"N–H, parting": 1.51, "H–C, forming": 2.35, "Ru–N, forming": 2.09}, "bader_charge_of_the_gas's_atoms_at_its_end_e": 0.52, "reaction_energy_eV": {"r²SCAN+rVV10": 0.01, "rev-vdW-DF2": 0.13, "optB88-vdW": -0.26, "HSE06-D3(BJ)": -0.07, "ωB97M-V": 0.07, "spread": "0.39 eV"}, "vibrations": "calculated", "log10_prefactor_per_second_at_250_C": 13.3, "notes_on_the_results": {"doubts": ["By r²SCAN+rVV10 at 250 °C its product mostly falls back, so its rate rests on the assumed further step, and would be higher if that is quicker.", "Another proposed path, which might be lower, came to nothing in DFT.", "A path with a saddle 0.10 eV lower was passed over, for its poorer product or its other stages."]}}, "other_reactions": [{"equation": "N–H* + Ru(C₆H₆)(chd) → N–Ru(chd)(C₆H₆·H)*", "doubts": ["Some of these results are doubtful; see the notes after them."], "r²SCAN+rVV10": {"reaction_energy_eV": 0.6}, "notes_on_the_results": {"doubts": ["At 250 °C its product mostly falls back.", "Its reaction energy is that of a lower form of the product, to which no way was calculated."]}}, {"equation": "Ru(C₆H₆)(chd) → Ru(C₆H₆)* + chd", "doubts": ["Some of these results are doubtful; see the notes after them."], "r²SCAN+rVV10": {"reaction_energy_with_the_by_product_in_the_gas_eV": 1.78}, "notes_on_the_results": {"doubts": ["Its top is a constrained structure, and no saddle."]}}]}}, "inhibitor_on_the_clean_surfaces": {"TiN(100)": {"cell": "1.16 nm², 104 atoms before the gas, 3×3 k-points and 510 eV", "whole_molecule": {"held_by": "1 bond between its N and the face's Ti", "shortest_distances_Å": {"its N to the face's Ti": 2.37}, "bader_charge_of_the_bound_molecule_e": -0.05, "binding_energy_eV": {"r²SCAN+rVV10": -1.35, "rev-vdW-DF2": -1.16, "optB88-vdW": -1.31, "spread": "0.19 eV (14%)"}, "vibrations": "calculated", "desorption": {"log10_prefactor_per_second_at_250_C": 17.6, "log10_rate_constant_per_second": {"r²SCAN+rVV10": [2.8, 5.7, 7.6], "rev-vdW-DF2": [5.0, 7.5, 9.1], "optB88-vdW": [3.2, 6.0, 7.9], "spread": [2.2, 1.8, 1.5]}}}, "fastest_reaction_by_r²SCAN+rVV10_at_250_C": {"equation": "aniline → NHPh* + H*, by N–H scission, with the H going to the face's N", "doubts": ["Some of these results are doubtful; see the notes after them."], "sort": "scission of its N–H bond at the face's N", "lengths_at_its_top_Å": {"N–H, parting": 1.37, "H–N, forming": 1.25}, "bader_charge_of_the_gas's_atoms_at_its_end_e": -0.31, "vibrations": "calculated and estimated", "log10_prefactor_per_second_at_250_C": 12.7, "notes_on_the_results": {"doubts": ["By r²SCAN+rVV10 at 250 °C its H could return within a second, so its rate holds only if that H is carried off."]}}, "other_reactions": [{"equation": "aniline → C₆H₆N* + H*, by C–H scission, on the face's metal atoms", "doubts": ["Some of these results are doubtful; see the notes after them."], "notes_on_the_results": {"doubts": ["Its reaction energy is that of a lower form of the product, to which no way was calculated."]}}, {"equation": "aniline → C₆H₆N* + H*, by C–H scission, with the H going to the face's N", "notes_on_the_results": {"doubts": ["At 250 °C its product mostly falls back."]}}]}, "Si₃N₄": {"cell": "1.16 nm², 105 atoms before the gas, 1×1 k-points and 510 eV", "whole_molecule": {"held_by": "1 hydrogen bond between its H and the face's N", "shortest_distances_Å": {"its H to the face's N": 2.11}, "bader_charge_of_the_bound_molecule_e": -0.02, "binding_energy_eV": {"r²SCAN+rVV10": -0.89, "rev-vdW-DF2": -0.82, "optB88-vdW": -0.97, "HSE06-D3(BJ)": -0.98, "ωB97M-V": -0.91, "spread": "0.16 eV (18%)"}, "vibrations": "calculated", "desorption": {"log10_prefactor_per_second_at_250_C": 17.1, "log10_rate_constant_per_second": {"r²SCAN+rVV10": [7.8, 9.6, 10.8], "rev-vdW-DF2": [8.7, 10.3, 11.4], "optB88-vdW": [6.8, 8.8, 10.1], "HSE06-D3(BJ)": [6.8, 8.8, 10.1], "ωB97M-V": [7.6, 9.4, 10.7], "spread": [1.9, 1.5, 1.3]}}}, "fastest_reaction_by_r²SCAN+rVV10_at_250_C": {"equation": "aniline → NHPh* + H*, by N–H scission, opening one of the face's Si–N bonds", "sort": "scission of its N–H bond", "lengths_at_its_top_Å": {"N–H, parting": 1.36, "N–Si, parting": 1.89, "H–N, forming": 1.26, "N–Si, forming": 2.05}, "bader_charge_of_the_gas's_atoms_at_its_end_e": -0.46, "vibrations": "calculated", "log10_prefactor_per_second_at_250_C": 11.9}, "other_reactions": [{"equation": "NH₂* + aniline → NHPh* + NH₃", "r²SCAN+rVV10": {"reaction_energy_with_the_by_product_in_the_gas_eV": -0.27}}]}}, "inhibitor_layers": {"TiN(100)": {"form": "a layer of C₆H₆N from aniline, held by N–Ti bonds (aniline → C₆H₆N* + ½ H₂)", "doubts": ["Some of these results are doubtful; see the notes after them."], "molecules_in_the_cell": 8, "height_Å": 6.5, "bonds_to_the_face": {"N–Ti": {"for_each_molecule": 1.0, "mean_Å": 1.97}}, "share_of_the_face_hidden_from_above": 0.92, "widest_opening_from_above_Å": 0.9, "widest_opening_with_one_missing_Å": 2.0, "energy_of_adding_the_first_eV": {"r²SCAN+rVV10": -1.27, "rev-vdW-DF2": -0.99, "optB88-vdW": -1.19, "spread": "0.28 eV (22%)"}, "loss_by_H₂": {"equation": "C₆H₆N* + H₂ → aniline + H*", "note": "In r²SCAN+rVV10 its top is crossed far faster than this, and the rate is set by the escape of what leaves.", "reaction_energy_with_the_by_product_adsorbed_eV": {"r²SCAN+rVV10": -0.02, "rev-vdW-DF2": 0.06, "optB88-vdW": 0.09, "spread": "0.11 eV"}, "reaction_energy_with_the_by_product_in_the_gas_eV": {"r²SCAN+rVV10": 1.66, "rev-vdW-DF2": 1.6, "optB88-vdW": 1.86, "spread": "0.26 eV (16%)"}, "vibrations": "calculated", "log10_rate_per_molecule_per_second": {"r²SCAN+rVV10": [-11.3, -7.4, -4.8], "rev-vdW-DF2": [-10.7, -6.9], "optB88-vdW": [-13.8, -9.4, -6.5]}}, "notes_on_the_results": {"doubts": ["The program warned of the cell with 4 molecules (density in vacuum).", "The program warned of the cell with 5 molecules (density in vacuum).", "The program warned of the cell with 6 molecules (density in vacuum).", "The program warned of the cell with 7 molecules (density in vacuum).", "The program warned of the cell with 8 molecules (density in vacuum).", "The program warned of the cell with 9 molecules (density in vacuum).", "The program warned of the layer with a hole (density in vacuum)."]}}, "Si₃N₄": {"no_layer": "No layer was built, since by r²SCAN+rVV10 the whole molecule leaves within a second even at 100 °C, and no reaction that was found would leave a lasting product within an hour at 1 kPa and up to 400 °C."}}, "precursor_on_a_full_layer": {"TiN(100)": {"cell": "1.78 nm², with 264 atoms in the slab and its layer, 2×2 k-points and a cutoff of 510 eV", "whole_molecule": {"held_by": "no bond or hydrogen bond, going by distances", "shortest_distances_Å": {"its C to an inhibitor's H": 2.66}, "bader_charge_of_the_bound_molecule_e": 0.01, "binding_energy_eV": {"r²SCAN+rVV10": -0.58, "rev-vdW-DF2": -0.5, "optB88-vdW": -0.7, "spread": "0.20 eV (34%)"}, "vibrations": "estimated", "desorption": {"log10_rate_constant_per_second": {"r²SCAN+rVV10": [12.3, "at once", "at once"], "rev-vdW-DF2": ["at once", "at once", "at once"], "optB88-vdW": [10.9, 12.3, "at once"]}}}}}, "precursor_on_a_layer_with_one_molecule_missing": {"TiN(100)": {"cell": "1.78 nm², with 251 atoms in the slab and its layer, 2×2 k-points and a cutoff of 510 eV", "whole_molecule": {"held_by": "no bond or hydrogen bond, going by distances", "shortest_distances_Å": {"its H to an inhibitor's C": 2.6}, "height_of_its_Ru_above_the_undisturbed_layer's_highest_heavy_atom_Å": 2.1, "bader_charge_of_the_bound_molecule_e": -0.02, "binding_energy_eV": {"r²SCAN+rVV10": -0.68, "rev-vdW-DF2": -0.6, "optB88-vdW": -0.86, "spread": "0.26 eV (38%)"}, "vibrations": "estimated", "desorption": {"log10_prefactor_per_second_at_250_C": 17.9, "log10_rate_constant_per_second": {"r²SCAN+rVV10": [11.2, 12.5, "at once"], "rev-vdW-DF2": [12.1, "at once", "at once"], "optB88-vdW": [9.0, 10.7, 11.9], "spread": [null, null]}}}, "fastest_reaction_by_r²SCAN+rVV10_at_250_C": {"equation": "[C₆H₆N]* + Ru(C₆H₆)(chd) → [C₆H₆N]Ru(C₆H₆)* + chd, where the inhibitor's group is in square brackets", "doubts": ["Some of these results are doubtful; see the notes after them."], "sort": "an attack at a lone pair of the inhibitor's N", "lengths_at_its_top_Å": {"Ru–C, parting": 2.13, "Ru–N, forming": 2.21}, "reaction_energy_with_the_by_product_in_the_gas_eV": {"r²SCAN+rVV10": 1.15, "rev-vdW-DF2": 1.22, "optB88-vdW": 1.06, "spread": "0.16 eV (14%)"}, "vibrations": "estimated", "log10_prefactor_per_second_at_250_C": 11.4, "notes_on_the_results": {"doubts": ["Its saddle wasn't followed down to the reactants and the products.", "In the learned potential its products didn't keep the equation's bonds while they lay together on the surface, so only their energy apart is given.", "The single point of the reaction's top lies 0.15 eV below the run that made its structure, so the two are probably in different electronic states."]}}}}, "comparison": {"about": "These are calculated steps on ideal slabs, and no forecast of whether or where a film grows, even where the methods agree. A rule that we built on such steps called 22 of 50 published cases of selective deposition rightly (44%), where always saying “no selectivity” gets 25. What follows comes from the same states as the rates above. The precursor's uptake is how often an empty site gains it for at least a second. Where the bound molecule stays that long, every collision is assumed to count, less any that a calculated saddle before that state turns back. Otherwise it's the collisions times the chance of its likeliest reaction that leaves its central atom there. It has a range where a product can fall back or carry that atom off, or where the whole molecule, if it ignored its neighbours, would fill most sites but leaves within a second, as the further step that uses that state up takes a second or no time. Where r²SCAN+rVV10 has a by-product leave within that second, its calculated exit is the further step, and gives no range. By our own criterion the inhibitor stays where a lone molecule takes the layer's form within 100 s at 100 Pa, and then can't return to the gas within a second. A form that loses an H to a metal, or an acidic one to a bare metallic nitride's N or a metal's adsorbed O (whose hop to the metal is assumed), stays instead unless it's over 0.2 eV uphill in free energy, with that H adsorbed or gone as H₂ at 0.1 Pa, and always where we lack the H's energy. The layer is then taken to be complete, unless heat removes one of its molecules, or takes one over the top of a scission on a metal (other than a β hydrogen's), within a second, which may only thin it, and the precursor then has no rate. Nor has it where a form that wouldn't last crosses such a top, or loses one of two fragments other than H, sooner than it returns to the gas. Otherwise, where no form stays the surface is taken to be clean, though a few molecules may still break there, and where only another form does, whose layer wasn't calculated, the precursor has no rate. A layer is full by our own cut-off on what a further molecule gains, and a missing molecule's site is as it was before the inhibitor came. Further bonds, cross-links and reactions of a molecule's leftover ligands are left out, and only a few sorts of loss were searched. A form that has given off a by-product is assumed not to return, though on a hydroxylated oxide it might, by taking a neighbouring OH's proton.", "the_inhibitor's_fate": {"TiN(100)": {"note": "These leave out its decomposition, which has no calculated rate.", "r²SCAN+rVV10": ["stays unless it decomposes", "stays unless it decomposes", "stays unless it decomposes"], "rev-vdW-DF2": ["stays unless it decomposes", "stays unless it decomposes", "stays unless it decomposes"], "optB88-vdW": ["stays unless it decomposes", "stays unless it decomposes", "stays unless it decomposes"]}, "Si₃N₄": {"r²SCAN+rVV10": ["reacts too slowly to stay", "reacts too slowly to stay", "reacts too slowly to stay"], "rev-vdW-DF2": ["reacts too slowly to stay", "reacts too slowly to stay", "reacts too slowly to stay"], "optB88-vdW": ["reacts too slowly to stay", "reacts too slowly to stay", "reacts too slowly to stay"], "HSE06-D3(BJ)": ["reacts too slowly to stay", "reacts too slowly to stay", "reacts too slowly to stay"], "ωB97M-V": ["reacts too slowly to stay", "reacts too slowly to stay", "reacts too slowly to stay"]}}, "log10_of_the_precursor's_uptake_on_TiN(100)_over_that_on_Si₃N₄": {"without the inhibitor": {"r²SCAN+rVV10": ["7.8 to 12.5", "6.2 to 12.8", "5.2 to 12.8"], "rev-vdW-DF2": ["5.6 to 11.4", "4.5 to 11.9", "3.7 to 11.1"], "optB88-vdW": ["4.9 to 10.3", "3.8 to 11.0", "3.2 to 10.6"], "spread": [2.9, 2.4, 2.2]}}, "at_250_C": {"the inhibitor": "By r²SCAN+rVV10, on TiN(100) the inhibitor stays unless it decomposes, and on Si₃N₄ it reacts too slowly to stay. On TiN(100) the layer's form lasts only if the H that it loses is carried off. On TiN(100) no rate is given for the layer's loss by heat.", "without the inhibitor": "By r²SCAN+rVV10, on TiN(100) the precursor is taken up by reacting (Ru(C₆H₆)(chd) → Ru(chd)* + C₆H₆*, and then C₆H₆ leaves to the gas), at about 10^-3 s⁻¹. On TiN(100) part of that reaction's way has no calculated top, so the rate may be too high. On TiN(100) that reaction may have an easier way than the one that is given, so the rate may be too low. On Si₃N₄ the precursor is taken up by reacting (N–H* + Ru(C₆H₆)(chd) → N–Ru(C₆H₆)(chd·H)*), at under 10^-10 s⁻¹, or at about 10^-9 s⁻¹ if that product, which can fall back, is used up at once. On Si₃N₄ that reaction may have an easier way than the one that is given, so the rate may be too low. Its calculated uptake is at least tenfold faster on TiN(100) by all 3 methods. It's under 10^-4 s⁻¹ on both by rev-vdW-DF2."}}, "run_times": {"about": "Measured hours of all the calculations that this pair draws on, most of which other records share. A card is a GPU.", "programs": ["dft", "dft", "PET-MAD-S 1.6.0", "simple-dftd3 1.7"], "r²SCAN+rVV10": {"core_hours": 1728.63, "card_hours": 1.85}, "rev-vdW-DF2": {"core_hours": 152.21}, "optB88-vdW": {"core_hours": 156.42}, "HSE06-D3(BJ)": {"core_hours": 0.18, "card_hours": 0.09}, "ωB97M-V": {"core_hours": 0.26, "card_hours": 0.18}, "searches, and other runs": {"core_hours": 771.14, "card_hours": 0.3}}}